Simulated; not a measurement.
{"formula": "Cs4PbBr6", "space_group": "R-3c", "property": "the electronic and static permittivities, Born charges and optical vibrations at Γ", "method": {"name": "the dielectric response, starting from the crystal as relaxed in revPBE+D3", "program": "our DFT code", "run_in": "revPBE+D3", "as_run": ["Our DFT code calculated the response to a field and the vibrations at Γ by perturbation theory in revPBE+D3, for the relaxed crystal."], "by_quantity": ["birefringence: revPBE+D3, of the electrons alone, at long wavelengths; in size", "refractive index: revPBE+D3, of the electrons alone, at long wavelengths"], "in_general": "Perturbation theory gives the electronic permittivity and, except in most magnets, the Born charges. Where it can't take the ground state's functional, another stands in. Harmonic vibrations give the ions' part. Against measurements, r²SCAN's electronic permittivity was typically 5% off (HSE06's 2%), at worst 31% high or 66% low, and the top frequency 3%. Across 120 crystals, r²SCAN's static permittivity was typically 4% off below 20, and 21% above. Our DFT code gives the electrons' response and force constants. A repeat uses VASP. Our own scripts take slopes where runs give only forces or Berry phases, impose symmetry and sum rules, find the modes, and apply Gonze and Lee's formulas."}, "notes": ["Our DFT code calculated the response to a field and the vibrations at Γ by perturbation theory in revPBE+D3, for the relaxed crystal."], "caution": "Some of these results are doubtful; see the notes after them.", "values": {"electronic_permittivity": 2.99, "static_permittivity": 8.2, "refractive_index": 1.729, "birefringence": 0.013, "lowest_optical_vibration_at_Γ_in_cm⁻¹": 17, "highest_vibration_at_Γ_without_the_longitudinal_shift_in_cm⁻¹": 118, "highest_vibration_at_Γ_with_the_longitudinal_shift_in_cm⁻¹": 124}, "structure": {"cell": {"a": 13.881, "c": 17.53}, "sites": [["Cs", "6a", 0, 0, 0.25], ["Cs", "18e", 0.3757, 0, 0.25], ["Pb", "6b", 0, 0, 0], ["Br", "36f", 0.0303, 0.1931, 0.3986]], "relaxed_in": "revPBE+D3", "starting_structure": "a measured one from the Crystallography Open Database"}, "notes_on_the_results": {"notes": ["Electronic permittivity ε∞, with the ions held: 2.98 in the plane of a and b and 3.02 along c, with a mean of 2.99. Well below the gap and above the vibrations, the mean gives a refractive index of 1.729, and the birefringence is 0.013, with the higher index for a field along c.", "Born charges in e, as means over directions: Cs1 +1.24 (principal values +0.95, +0.95 and +1.81), Cs2 +1.32 (principal values +1.10, +1.26 and +1.61), Pb +2.94, Br −1.36 (principal values −2.07, −1.03 and −0.98).", "Static permittivity, with the ions free and the cell held: 8.13 in the plane of a and b and 8.21 along c, with a mean of 8.16. Of the 5.17 that the ions add to the mean, 1.12 comes from the vibration at 79 cm⁻¹ (kinetic energy 57% Br, 27% Cs and 16% Pb), 1.03 from that at 63 cm⁻¹ (61% Br and 31% Cs) and 1.01 from that at 86 cm⁻¹ (51% Pb and 43% Br). The lowest vibration that adds 0.1 or more is at 36 cm⁻¹ (61% Cs, 29% Br and 11% Pb), and adds 0.15. The polar vibrations' mean frequency, weighted by what each adds and taken over inverse squares, is 61 cm⁻¹.", "Optical vibrations at Γ, without the longitudinal shift, run from 17 to 118 cm⁻¹, and number 63. The lowest one's kinetic energy is 66% Cs and 34% Br, and the highest one's 100% Br. With the field that a long polar wave brings, the highest frequency in any direction is 124 cm⁻¹, and that vibration's kinetic energy is 60% Br, 26% Pb and 15% Cs.", "The lowest frequency is too near zero to tell whether the crystal would distort, since for such a vibration a real one under 20 cm⁻¹ can't be told from an imaginary one."], "on_the_method": {"caveats": ["The lowest frequency is too near zero to tell whether the crystal would distort, since for such a vibration a real one under 20 cm⁻¹ can't be told from an imaginary one."]}}, "run_times": {"this_calculation": ["Our DFT code, revPBE+D3 DFPT Γ-point phonons, permittivity and Born charges with their ground state (22 atoms, 3×3×3 k-mesh, 3×3×3 k-mesh for the density and further k-points of its own for the field's response): 80 s on 16 vCPUs (Intel Xeon)."]}}